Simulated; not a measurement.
{"formula": "Cs2UOI5", "space_group": "I4mm", "property": "altermagnetism and spin splitting", "method": {"name": "r²SCAN+U (U = 1 eV on uranium)", "program": "dft", "known_error": "Its classing of a given order agreed with a second analysis for all 137 antiferromagnets in our tests, so it is as sure as the calculated order and structure."}, "notes": ["In the calculated order, spins are opposed in half of the U–U pairs at 8.30 Å and in all at 8.64 Å. The real crystal's pattern can be another.", "The values leave out spin–orbit coupling.", "The remaining notes are on the crystal's structure and ground state.", "The moments on uranium are the spins alone, without the orbital moment, which opposes the spin and is usually as large or larger. The real moments on uranium, and their order, may be quite different, or they may vanish.", "In our tests on UO₂, CeO₂ and CeF₃, the gap in r²SCAN+U was about 1 to 3 eV too narrow (against the measured gaps in Chen and Kaltsoyannis, J. Phys. Chem. C 126, 11426, 2022; Lukens et al., Chemical Science, 2023; and Itoh et al., Journal of Luminescence, 2009).", "With spin–orbit coupling a gap in r²SCAN+U is usually too narrow, so it needn't be nearer the real one than the gap without.", "r²SCAN+U can choose the wrong magnetic order, or give one to a crystal that really has none."], "structure": {"cell": {"a": 8.645, "c": 11.22}, "sites": [["Cs", "4b", 0, 0.5, 0], ["U", "2a", 0, 0, 0.24], ["O", "2a", 0, 0, 0.0803], ["I", "2a", 0, 0, 0.5044], ["I", "8c", 0.2495, 0.2495, 0.2498]], "relaxed_in": "r²SCAN+U (U = 1 eV on uranium)", "starting_structure": "a calculated one from the Alexandria database"}, "values": {"is_altermagnet": false, "largest_spin_moment_within_a_sphere_μB": 0.83}, "ground_state": {"method": "r²SCAN+U", "program": "dft", "energy_above_hull_meV_per_atom": 64, "magnetic_order": "antiferromagnetic"}, "notes_on_the_results": {"notes": ["It isn't an altermagnet, since a translation takes one spin's atoms to the other's, which makes the two spins' bands the same at every k-point. None of the orders that were searched is one.", "The remaining notes are on the crystal's structure and ground state.", "The spins lie 8.3 Å or more apart and hardly couple, so they would be paramagnetic at all but the lowest temperatures."]}}